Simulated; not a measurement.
{"formula": "CeFe4P12", "space_group": "Im-3", "property": "relaxed structure and ground state", "method": {"name": "vdW-DF2", "program": "VASP 6.6.1", "in_general": "The crystal is relaxed with density functional theory in VASP, a plane-wave PAW code, using vdW-DF2, a nonlocal van der Waals functional, with spin. DFT starts from a learned potential's guess (PET-MAD or PET-OMat) where that lies near the starting structure, and from the starting structure too where the guess goes far. A few collinear magnetic orders are tried wherever a moment survives, and the relaxation keeps the starting symmetry unless such an order lowers it. All this is at 0 K, for perfectly ordered crystals, without zero-point energy, spin–orbit coupling or a Hubbard U. VASP gives the energies, forces and stresses, and our own optimiser moves the atoms and the cell, with the stress corrected for the finite cutoff."}, "notes": ["Ce's 4f electrons are in the valence. Functionals often place such levels poorly, and we haven't tested vdW-DF2 on them."], "structure": {"cell": {"a": 8.056}, "sites": [["Ce", "2a", 0, 0, 0], ["Fe", "8c", 0.25, 0.25, 0.25], ["P", "24g", 0, 0.1482, 0.3507]], "relaxed_in": "vdW-DF2", "starting_structure": "a calculated one from the Materials Project", "before_relaxation": {"space_group": "Im-3", "cell": {"a": 7.751}, "sites": [["Ce", "2a", 0, 0, 0], ["Fe", "8c", 0.25, 0.25, 0.25], ["P", "24g", 0, 0.1509, 0.3515]]}}, "values": {"volume_Å3_per_atom": 15.38, "density_g_per_cm3": 4.67, "formation_energy_eV_per_atom": -0.425, "band_gap_eV": 0.33, "least_direct_gap_eV": 0.33, "magnetic_order": "none"}, "notes_on_the_results": {"notes": ["Relaxed CeFe₄P₁₂: space group Im-3, 17 atoms in the primitive cell, 15.38 Å³ per atom, 4.67 g/cm³", "Neighbours: Ce has 12 P at 3.07 Å [distorted CeP₁₂ icosahedron]. Fe has 6 P at 2.32 Å [FeP₆ octahedron, angles 83 to 97°]. P has 2 Fe at 2.32 Å, 2 P at 2.39 and 2.41 Å and 1 Ce at 3.07 Å. The shortest Ce–Fe distance is 3.49 Å.", "Formation energy: −0.425 eV per atom, from fcc Ce (space group Fm-3m), ferromagnetic bcc Fe (space group Im-3m) and black P (space group Cmce; measured enthalpies usually start from red P or else from white P, which lies higher).", "Magnetism: no moments. No lower state came from starting with parallel or opposed spins.", "Band gap (vdW-DF2): 0.33 eV, direct, at Γ. The conduction bands are as low at a point near k = (0.25, 0, 0), to within 0.01 eV. Here k is in the reciprocal axes of the conventional cell."]}, "run_times": {"this_calculation": ["VASP, vdW-DF2 single point, 19 runs: from 2.7 min (17 atoms, 3×3×3 k-mesh, spin-polarised, light settings) to 2.3 h (34 atoms, 54 k-points, spin-polarised, light settings) on 32 vCPUs, summing to 10 h.", "The learned potential PET-OMat, finite-difference Hessian to precondition DFT's relaxation (17 atoms): 12 s on 4 vCPUs (Intel Xeon).", "VASP, vdW-DF2 relaxation (17 atoms, 32 k-points, 4 steps): 10 min on 32 vCPUs (Intel Xeon).", "VASP, vdW-DF2 single point with band energies (17 atoms, 5×5×5 k-mesh, bands at 47 k-points): 12 min on 32 vCPUs (AMD EPYC).", "Together these used 347 vCPU-hours."]}}